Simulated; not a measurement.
{"formula": "Ba3P4", "space_group": "Fdd2", "property": "core-level shift in X-ray photoemission", "of": {"line": "P 2p", "reference": "CoP, in space group 62"}, "method": {"name": "r²SCAN without spin–orbit coupling, with a core electron taken out of one atom in a supercell of 42 atoms, and the valence electrons relaxed (ΔSCF). Our own script subtracts the reference crystal's result", "program": "VASP 6.6.1, with our DFT code and pydefect 0.10.1 for a charged supercell's images", "known_error": "In our tests on 31 lines of mostly covalent crystals with a gap and no oxygen or halogen, it missed the measured shifts by 0.3 eV on average, usually too high, and by about 0.9 in diamond, AlN and ZnS, while in ionic oxides most shifts were about 1 eV too high."}, "notes": ["The hole leaves the supercell charged. The screening part includes a correction of +0.23 eV for its periodic images, with the electrons' permittivity of 7.4 to 9.6 that our DFT code gives in r²SCAN.", "Counted from the valence band's top, as the known error's measurements of such crystals are too, a shift tells as much of that top as of the atom's charge. Counted from the Fermi level, as most spectra are, the line would lie higher by up to that top's real distance from the conduction band. The top is r²SCAN's, whose error differs between kinds of state, so a small shift between two crystals with unlike tops may be the functional's.", "The sites of P are numbered as the structure lists them, and a value without a site is the mean over its atoms.", "A positive shift is a higher binding energy than the reference's. The initial-state part is from the level's depth in the ground state, and the screening part is positive where the hole is screened less well than in the reference. Satellites, vibrations and surfaces are left out.", "The level's depth is from the crystal's own cell, and the screening part from two runs of the supercell with the same settings, with the hole and without. There the hole's atom is a species of its own, and the others may have softer PAW files.", "The reference was calculated at its measured structure."], "caution": "The crystal's structure or ground state is in some doubt; see the notes after the results.", "values": {"binding_energy_from_the_valence_band_top_eV": 127.96, "binding_energy_shift_eV": -1.54, "initial_state_part_eV": -1.98, "screening_part_eV": 0.44, "binding_energy_from_the_valence_band_top_by_site_eV": {"P1": 128.48, "P2": 127.45}, "binding_energy_shift_by_site_eV": {"P1": -1.02, "P2": -2.05}, "initial_state_part_by_site_eV": {"P1": -1.49, "P2": -2.46}, "screening_part_by_site_eV": {"P1": 0.48, "P2": 0.4}, "counted_from": "the valence band's top", "reference_counted_from": "the Fermi level"}, "structure": {"cell": {"a": 14.838, "b": 18.179, "c": 6.19}, "sites": [["Ba", "8a", 0, 0, 0], ["Ba", "16b", 0.0055, 0.1692, 0.4922], ["P", "16b", 0.0778, 0.4968, 0.0068], ["P", "16b", 0.097, 0.1729, 0.98]], "relaxed_in": "r²SCAN+rVV10", "starting_structure": "a measured one from the Crystallography Open Database"}, "ground_state": {"method": "r²SCAN+rVV10", "program": "our DFT code", "energy_above_hull_meV_per_atom": 0, "magnetic_order": "none"}, "notes_on_the_results": {"notes": ["The remaining notes are on the crystal's structure and ground state.", "At its size, the gap in r²SCAN+rVV10 is typically 20 to 40% too narrow, by our tests, and can be under half the real one."]}, "run_times": {"this_property": ["Our DFT code, r²SCAN DFPT permittivity and Born charges with their ground state (14 atoms, 81 k-points, further k-points of its own for the field's response): 29 s on 16 vCPUs (AMD EPYC).", "pydefect, image-charge correction: 1 s on 4 vCPUs (Intel Xeon).", "Its runs, timed or not, include those on its reference."]}}